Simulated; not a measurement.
{"formula": "C", "crystal": "diamond", "space_group": "Fd-3m", "property": "how much a point defect lowers the lattice thermal conductivity", "of": {"defect": "Be on C's site", "site": "8a (0.125, 0.125, 0.125)", "charge": -2, "unpaired_electrons": 0, "guest's_distance_from_that_site_in_r²SCAN_Å": 0.0, "masses_amu": {"Be": 9.0, "C": 12.0}, "1e20_per_cm3_as_percent_of_the_atoms": 0.056}, "series": ["Defects on C's site in diamond, at a charge of −2, as scatterers of heat", "Be on C's site in diamond, at each charge, as a scatterer of heat", "Be on C's site in different crystals, at a charge of −2, as a scatterer of heat"], "method": {"programs": "VASP 6.6.1 for the forces, phono3py 4.13 for three-phonon scattering and the Boltzmann equation, FourPhonon 1.3 for four-phonon scattering, and our own scripts for the sum over the three lowest branches, isotope scattering (by Tamura's formula), relaxations, force constants and T-matrix", "steps": ["The defect's spin and starting structure were taken from a separate search of ours in VASP, among several structures. By that search's energies in r²SCAN, set against HSE06's band edges, this is its stable charge for Fermi levels from 2.38 to 5.3 eV above the valence-band top, in a gap of 5.3 eV.", "It was relaxed in r²SCAN in supercells of 64 and 216 sites, and from r²SCAN's structure in HSE06 and in PBEsol in 64, each at that method's own lattice constants, in a uniform background charge. Since one k-point can distort a defect in the small supercell, r²SCAN relaxed it there with 4 symmetric ones, and the force that one alone then leaves was taken out of the other two methods' relaxations. Its distances and stretching constants are given for the large supercell in r²SCAN, and for the small one in the other two.", "In each of those, force constants were calculated for the guest and its first neighbours, and for any far-moved or spin-bearing atoms and their neighbours, by moves of ±0.02 Å, with symmetry used for equivalent atoms. In r²SCAN's small supercell that was done for the nearest 17 atoms, out to about the second neighbours, and every method takes the outer ones' part from there. HSE06 and PBEsol take the change from the small supercell to the large one from r²SCAN. Further out, to about 7 Å, the change in the force constants comes from the defect's strain and the pure crystal's third-order constants.", "Each phonon's rate of scattering is the T-matrix's, which holds to all orders for one defect in an endless crystal (after Mingo and others, 2010). It's averaged over the defect's orientations, multiplied by the concentration, and added to the phonon's other rates. A rate that is given for a frequency is a weighted mean over the phonons within about 12% of it, each scaled to it as the fourth power (or within about 20% and as the square, for the pure crystal's). So near a sharp resonance it can be far from the rate at that very frequency. Mass and bonds interfere, so their separate parts don't add up to the whole. A resonance here is a frequency at which one scattering channel's phase shift rises through an odd multiple of π/2, where that channel scatters as strongly as it can. It may be sharp or very broad, and is counted only if the shift goes on by at least 0.1π before it falls back. The shifts are found with the crystal's spectrum smoothed over about 0.2% of its highest frequency, so a resonance that needs a sharper feature of that spectrum, such as a flat band's edge, isn't counted. In 200 tests on coarser grids of frequencies and wavevectors, 96% gave the same result within 3%. In the others the lowest resonance moved by up to 60%, or was found on only one grid.", "The pure crystal was relaxed in each method, at 0 K and with no thermal expansion. HSE06's was relaxed in r²SCAN with the hybrid's change in the forces and stress added, as found in a supercell of 64 atoms.", "Its harmonic force constants come from moving each atom by ±0.02 Å, in r²SCAN in a supercell of 216 atoms. HSE06's and PBEsol's are those, plus the method's own difference from r²SCAN in 64 atoms. Each supercell has one k-point, away from Γ, and a cutoff of 420 eV.", "Its third- and fourth-order constants were fitted to the forces in small, randomly shaken supercells, in r²SCAN and in PBEsol. HSE06 has no fit of its own. It takes r²SCAN's, with the third order multiplied by 1.06, the ratio of the two methods' cubic forces in one shaken supercell.", "The conductivity is the lattice's alone, with three-phonon, four-phonon and natural isotope scattering, and is a mean over directions unless one is named. Relaxation times were summed over a mesh of 29,791 wavevectors, except in the three lowest branches, which our own script summed over 6,000 distinct ones that crowd towards Γ. There the three- and four-phonon rates are interpolated, with the three-phonon ones near Γ calculated on meshes two and four times as fine. For longer waves than were calculated, both are taken to fall as the square of the frequency. What the full solution of the Boltzmann equation adds to the relaxation times' result was taken from a mesh of 9,261 wavevectors, and the tunnelling between branches was added."], "known_error": "This method missed our pass mark against measurements at 300 K. For 11 impurities that give few free carriers, r²SCAN's added thermal resistivity is typically off by a factor of 1.6, either way, where the mark was 1.5. The worst three are off by 2.5 to 3, and the conductivity itself typically by 22%. Of 21 pairs of their samples that differ clearly, 15 are in the right order. A twelfth impurity gave no result. It's much worse for dopants that give free carriers. For five in Si, 3C-SiC and GaN, the measured added resistivity is typically four times r²SCAN's, and can be far more, probably because the carriers' own scattering is left out. So these values aren't those of a crystal with that many free carriers. The change in the force constants is cut off beyond the nearest atoms, in every method alike. Against r²SCAN's own forces for a frozen sound wave, on ten dopants, that put the bonds' part of the scattering off by about 10% in the middle of the acoustic band, and by a typical factor of 1.5 (2.7 at worst) at the lowest frequencies tested, either way. Against published calculations of 12 defects, r²SCAN's added resistivity is within 40% for nine. For three shallow dopants it's about two to four times smaller than theirs, which we haven't explained."}, "results": {"r²SCAN": {"mean_conductivity_at_300_K_without_free_carriers_W_per_m_K": {"pure": 2250, "1e17 per cm³": 2250, "1e18 per cm³": 2220, "1e19 per cm³": 2000, "1e20 per cm³": 1260, "1e21 per cm³": 557}, "defects_per_cm3_that_lower_it_by": {"a tenth": 8.7e+18, "half": 1.4e+20}, "with_1e20_defects_per_cm3": {"fall_at_300_K_percent": 44, "added_thermal_resistivity_at_300_K_m_K_per_kW": 0.35, "conductivity_at_300_K_with_part_of_the_scattering_W_per_m_K": {"the change of mass alone": 2080, "the change of the bonds alone": 1190}, "other_conductivities_W_per_m_K": {"at 200 K": {"pure": 4770, "with_defects": 2610}, "at 400 K": {"pure": 1540, "with_defects": 927}, "at 600 K": {"pure": 964, "with_defects": 664}, "with boundaries that limit free paths to 20 nm, at 300 K": {"pure": 77.9, "with_defects": 71.1}, "with boundaries that limit free paths to 100 nm, at 300 K": {"pure": 314, "with_defects": 239}, "with boundaries that limit free paths to 1000 nm, at 300 K": {"pure": 1220, "with_defects": 689}}, "below_which_half_of_the_heat_is_carried_by_relaxation_times_at_300_K": {"frequency_THz": {"pure": 14}, "free_path_nm": {"pure": 500}}, "mean_scattering_rates_of_phonons_at_300_K_per_ns": {"4 THz": {"by_the_defects": 0.056, "by_their_mass_alone": 0.0026, "by_their_bonds_alone": 0.053, "in_the_pure_crystal": 4.3}, "6 THz": {"by_the_defects": 0.29, "by_their_mass_alone": 0.014, "by_their_bonds_alone": 0.28, "in_the_pure_crystal": 8.7}, "8 THz": {"by_the_defects": 0.96, "by_their_mass_alone": 0.044, "by_their_bonds_alone": 0.95, "in_the_pure_crystal": 13}, "12 THz": {"by_the_defects": 6.3, "by_their_mass_alone": 0.25, "by_their_bonds_alone": 6.7, "in_the_pure_crystal": 19}, "16 THz": {"by_the_defects": 42, "by_their_mass_alone": 1.2, "by_their_bonds_alone": 63, "in_the_pure_crystal": 21}, "24 THz": {"by_the_defects": 57, "by_their_mass_alone": 5.5, "by_their_bonds_alone": 71, "in_the_pure_crystal": 40}}}, "lowest_resonance": "none up to 28 THz, below which over 90% of the pure crystal's heat is carried", "the_guest's_neighbours": [{"to": "4 C", "distance_Å": 1.64, "stretching_constant_eV_per_Å2": 14.6}], "C's_neighbours_in_the_pure_crystal": [{"to": "4 C", "distance_Å": 1.54, "stretching_constant_eV_per_Å2": 13.8}], "principal_stiffnesses_against_moving_that_atom_alone_eV_per_Å2": {"Be": [31.7, 31.7, 31.7], "C in the pure crystal": [46.2, 46.2, 46.2]}}, "HSE06": {"mean_conductivity_at_300_K_without_free_carriers_W_per_m_K": {"pure": 2510, "1e17 per cm³": 2510, "1e18 per cm³": 2480, "1e19 per cm³": 2230, "1e20 per cm³": 1410, "1e21 per cm³": 623}, "defects_per_cm3_that_lower_it_by": {"a tenth": 8.5e+18, "half": 1.4e+20}, "with_1e20_defects_per_cm3": {"fall_at_300_K_percent": 44, "added_thermal_resistivity_at_300_K_m_K_per_kW": 0.31, "conductivity_at_300_K_with_part_of_the_scattering_W_per_m_K": {"the change of mass alone": 2330, "the change of the bonds alone": 1330}, "other_conductivities_W_per_m_K": {"at 200 K": {"pure": 5440, "with_defects": 2930}, "at 400 K": {"pure": 1700, "with_defects": 1020}, "at 600 K": {"pure": 1060, "with_defects": 727}, "with boundaries that limit free paths to 20 nm, at 300 K": {"pure": 79.3, "with_defects": 72.2}, "with boundaries that limit free paths to 100 nm, at 300 K": {"pure": 323, "with_defects": 244}, "with boundaries that limit free paths to 1000 nm, at 300 K": {"pure": 1300, "with_defects": 722}}, "below_which_half_of_the_heat_is_carried_by_relaxation_times_at_300_K": {"frequency_THz": {"pure": 14}, "free_path_nm": {"pure": 580}}, "mean_scattering_rates_of_phonons_at_300_K_per_ns": {"4 THz": {"by_the_defects": 0.057, "by_their_mass_alone": 0.0025, "by_their_bonds_alone": 0.054, "in_the_pure_crystal": 3.3}, "6 THz": {"by_the_defects": 0.29, "by_their_mass_alone": 0.013, "by_their_bonds_alone": 0.28, "in_the_pure_crystal": 6.9}, "8 THz": {"by_the_defects": 0.97, "by_their_mass_alone": 0.042, "by_their_bonds_alone": 0.95, "in_the_pure_crystal": 11}, "12 THz": {"by_the_defects": 6.2, "by_their_mass_alone": 0.24, "by_their_bonds_alone": 6.7, "in_the_pure_crystal": 17}, "16 THz": {"by_the_defects": 43, "by_their_mass_alone": 1.1, "by_their_bonds_alone": 63, "in_the_pure_crystal": 19}, "24 THz": {"by_the_defects": 61, "by_their_mass_alone": 5.4, "by_their_bonds_alone": 75, "in_the_pure_crystal": 38}}}, "lowest_resonance": "none up to 28 THz, below which over 90% of the pure crystal's heat is carried", "the_guest's_neighbours": [{"to": "4 C", "distance_Å": 1.63, "stretching_constant_eV_per_Å2": 16.1}], "C's_neighbours_in_the_pure_crystal": [{"to": "4 C", "distance_Å": 1.53, "stretching_constant_eV_per_Å2": 15.6}], "principal_stiffnesses_against_moving_that_atom_alone_eV_per_Å2": {"Be": [33.3, 33.3, 33.3], "C in the pure crystal": [48.9, 48.9, 48.9]}}, "PBEsol": {"mean_conductivity_at_300_K_without_free_carriers_W_per_m_K": {"pure": 2220, "1e17 per cm³": 2220, "1e18 per cm³": 2190, "1e19 per cm³": 1970, "1e20 per cm³": 1240, "1e21 per cm³": 549}, "defects_per_cm3_that_lower_it_by": {"a tenth": 8.6e+18, "half": 1.4e+20}, "with_1e20_defects_per_cm3": {"fall_at_300_K_percent": 44, "added_thermal_resistivity_at_300_K_m_K_per_kW": 0.35, "conductivity_at_300_K_with_part_of_the_scattering_W_per_m_K": {"the change of mass alone": 2070, "the change of the bonds alone": 1170}, "other_conductivities_W_per_m_K": {"at 200 K": {"pure": 4770, "with_defects": 2590}, "at 400 K": {"pure": 1510, "with_defects": 907}, "at 600 K": {"pure": 934, "with_defects": 645}, "with boundaries that limit free paths to 20 nm, at 300 K": {"pure": 79.5, "with_defects": 72.2}, "with boundaries that limit free paths to 100 nm, at 300 K": {"pure": 319, "with_defects": 239}, "with boundaries that limit free paths to 1000 nm, at 300 K": {"pure": 1210, "with_defects": 675}}, "below_which_half_of_the_heat_is_carried_by_relaxation_times_at_300_K": {"frequency_THz": {"pure": 14}, "free_path_nm": {"pure": 490}}, "mean_scattering_rates_of_phonons_at_300_K_per_ns": {"4 THz": {"by_the_defects": 0.062, "by_their_mass_alone": 0.0028, "by_their_bonds_alone": 0.06, "in_the_pure_crystal": 4.1}, "6 THz": {"by_the_defects": 0.32, "by_their_mass_alone": 0.014, "by_their_bonds_alone": 0.31, "in_the_pure_crystal": 8.2}, "8 THz": {"by_the_defects": 1.1, "by_their_mass_alone": 0.047, "by_their_bonds_alone": 1.1, "in_the_pure_crystal": 13}, "12 THz": {"by_the_defects": 7.4, "by_their_mass_alone": 0.28, "by_their_bonds_alone": 8.2, "in_the_pure_crystal": 19}, "16 THz": {"by_the_defects": 53, "by_their_mass_alone": 1.3, "by_their_bonds_alone": 80, "in_the_pure_crystal": 22}, "24 THz": {"by_the_defects": 53, "by_their_mass_alone": 5.5, "by_their_bonds_alone": 65, "in_the_pure_crystal": 42}}}, "lowest_resonance": "none up to 28 THz, below which over 90% of the pure crystal's heat is carried", "the_guest's_neighbours": [{"to": "4 C", "distance_Å": 1.64, "stretching_constant_eV_per_Å2": 15.4}], "C's_neighbours_in_the_pure_crystal": [{"to": "4 C", "distance_Å": 1.54, "stretching_constant_eV_per_Å2": 14.2}], "principal_stiffnesses_against_moving_that_atom_alone_eV_per_Å2": {"Be": [31.5, 31.5, 31.5], "C in the pure crystal": [45.1, 45.1, 45.1]}}}, "agreement": "At 300 K, 1e20 of these defects per cm³ lower the mean conductivity by 44% in r²SCAN, 44% in HSE06 and 44% in PBEsol. So the methods agree closely on the added resistivity, whose largest value is 1.13 times the smallest. Beside that of the C that it replaces, the guest's mean stiffness is 32% lower in r²SCAN, 32% lower in HSE06 and 30% lower in PBEsol. In every method the change of the bonds alone scatters more than that of mass. None of them has a resonance in the range that was searched.", "structure": {"host": {"cell_in_Å": {"r²SCAN": {"a": 3.561}, "HSE06": {"a": 3.543}, "PBEsol": {"a": 3.555}}, "sites_in_r²SCAN": [["C", "8a", 0.125, 0.125, 0.125]], "origin_choice": 2, "starting_structure": "a measured one from the Crystallography Open Database"}, "the_guest's_place_in_r²SCAN_as_fractions_of_the_cell": [0.125, 0.125, 0.125], "nearby_atoms_in_r²SCAN_in_Å_from_the_guest_with_x_along_a_and_y_in_the_plane_of_a_and_b": [["Be", 0.0, 0.0, 0.0], ["C", 0.95, -0.95, 0.95], ["C", 0.95, 0.95, -0.95], ["C", -0.95, -0.95, -0.95], ["C", -0.95, 0.95, 0.95], ["C", -0.02, 1.79, 1.79], ["C", -0.02, -1.79, -1.79], ["C", -1.79, -1.79, -0.02], ["C", -1.79, 0.02, 1.79], ["C", 1.79, 1.79, -0.02], ["C", 1.79, 0.02, -1.79], ["C", 0.02, 1.79, -1.79], ["C", -1.79, -0.02, -1.79], ["C", -1.79, 1.79, 0.02], ["C", 0.02, -1.79, 1.79], ["C", 1.79, -1.79, 0.02], ["C", 1.79, -0.02, 1.79]]}, "notes": {"on all the methods": ["These values are for this defect alone, spread at random, with no clusters or precipitates. The higher concentrations may be far more than the crystal can dissolve.", "A charged defect comes with free carriers or with other defects that balance its charge, and their own scattering is left out, as is any heat that carriers conduct. For a shallow dopant, the free carriers can scatter more than the dopant does.", "Spin–orbit coupling is left out.", "In r²SCAN, the added resistivity at 1e20 per cm³ changes by 0.55% without the finest mesh of wavevectors, by relaxation times, and by 4.7% if the second neighbours' own force constants come from the strain alone.", "In the small supercell, one k-point leaves a force of up to 0.13 eV/Å in r²SCAN on the structure that was relaxed with several. So the defect feels its periodic images strongly there, and the other methods' differences from r²SCAN are less sure.", "The pure crystal's own force constants and scattering rates were calculated once beforehand, in 65 core-hours, which the runs below leave out.", "VASP prints its BRMIX warning once in a charged cell's first, rough run, since that starts from neutral atoms' density. That one is harmless."]}, "run_times": ["r²SCAN relaxation in VASP (64 atoms): 86 s on 32 vCPUs (Intel Xeon).", "r²SCAN relaxation in VASP, 2 runs (64 to 216 atoms): 31 to 495 s each on 16 vCPUs (AMD EPYC).", "r²SCAN force constants in VASP, 2 runs (64 to 216 atoms): 295 to 1,560 s each on 16 vCPUs (AMD EPYC).", "the change in the force constants, and the supercell's stability, 4 runs: 2 to 3 s each on 4 vCPUs (AMD EPYC).", "the T-matrix, and the Boltzmann equation in phono3py, 3 runs: 275 to 386 s each on 16 vCPUs (AMD EPYC, Intel Xeon).", "the scattering's phase shifts, for any resonances, 3 runs: 84 to 102 s each on 16 vCPUs (AMD EPYC, Intel Xeon).", "HSE06 relaxation in VASP (64 atoms): 141 s on 16 vCPUs (AMD EPYC).", "HSE06 force constants in VASP (64 atoms): 288 s on 16 vCPUs (Intel Xeon).", "PBEsol relaxation in VASP (64 atoms): 43 s on 16 vCPUs (AMD EPYC).", "PBEsol force constants in VASP (64 atoms): 89 s on 16 vCPUs (AMD EPYC)."]}